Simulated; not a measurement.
{"formula": "C3H6Br2Cu2N6", "space_group": "P2_1/m", "property": "refractive index and optical absorption", "method": {"name": "r²SCAN+rVV10 by independent particles, moved to HSE06's gap, without excitons, local fields, phonons or spin–orbit coupling", "program": "dft", "known_error": "In our tests on 54 crystals with direct gaps over 1.2 eV, it missed the refractive index measured below the gap by 3% on average, while Abbe numbers were about a quarter too high, and absorption near the edge was often only half the measured."}, "notes": ["Local fields would lower the index and the absorption most for light polarised perpendicular to its layers. In our tests on four layered semiconductors, that index less the one within the layers was 0.2 to 0.6 too high, so a large birefringence may be half the real one, and a small one many times too small or of the wrong sign.", "The onsets rest on HSE06's gap, which is too narrow in such halides, and leave out excitons, which lower a real edge and so take back part of that error. In our tests on five, that gap lay from 1.5 eV under the measured edge of absorption to 0.3 above it.", "The remaining notes are on the crystal's structure and ground state.", "r²SCAN binds monovalent Cu in halides too weakly against divalent Cu and the metal, by 0.3 to 0.5 eV for each Cu atom in our tests against measurement. So it makes the real CuCl, CuBr and CuI unstable, and halides with less Cu too stable.", "r²SCAN+rVV10 puts Cu's and Ag's filled d levels too high, so such a compound's gap is typically 0.6 to 1.1 eV too narrow, and can close."], "values": {"refractive_index_at_long_wavelengths": 1.87, "electronic_permittivity": 3.48, "refractive_index_at_589_nm": 1.91, "refractive_index_at_589_nm_by_polarisation": {"at 29° from a": 1.76, "at 20° from c": 1.96, "along b": 1.99}, "birefringence_at_long_wavelengths": 0.214, "birefringence_at_589_nm": 0.231, "abbe_number": 28, "onset_of_direct_absorption_at_1_per_μm_eV": 4.41, "onset_above_band_gap_eV": 0.34, "onset_of_direct_absorption_at_10_per_μm_eV": 4.78, "direct_absorption_at_589_nm_per_μm": 0, "efficiency_of_an_ideal_solar_cell_0.5_μm_thick_by_direct_absorption_percent": 0.0}, "structure": {"cell": {"a": 3.742, "b": 16.17, "c": 7.446, "beta": 99.51}, "sites": [["Cu", "4f", 0.1691, 0.0692, 0.0273], ["C", "2e", 0.1841, 0.25, 0.0767], ["C", "4f", 0.0186, 0.1803, 0.3173], ["N", "2e", 0.2871, 0.25, 0.9137], ["N", "2e", 0.96, 0.25, 0.4031], ["N", "4f", 0.0386, 0.6094, 0.6006], ["N", "4f", 0.1321, 0.1761, 0.1532], ["H", "4f", 0.0354, 0.5553, 0.6679], ["H", "4f", 0.1546, 0.6114, 0.4875], ["H", "4f", 0.3473, 0.196, 0.8571], ["Br", "4f", 0.398, 0.5559, 0.2039]], "relaxed_in": "r²SCAN+rVV10", "starting_structure": "a measured one from the Crystallography Open Database"}, "ground_state": {"method": "r²SCAN+rVV10", "program": "dft", "energy_above_hull_meV_per_atom": 50, "magnetic_order": "none"}, "notes_on_the_results": {"notes": ["Every transition is moved up by 1.35 eV, which makes the least direct gap 4.07 eV, as in HSE06. That is also its band gap.", "The transition across r²SCAN+rVV10's least direct gap, at Γ, is weak: its Kane energy 2|p|²/m is 0.08 eV, as a mean over polarisations. The first transition at that point whose mean Kane energy is 1 eV or more lies 2.03 eV higher.", "Direct absorption that is under 1 per μm, but can still matter in a thick piece, begins at the least direct gap of 4.07 eV.", "Some polarisation reaches 1 per μm at 4.23 eV, and at 4.59 eV all of them do, a spread of 0.35 eV. The first polarisation lies nearly perpendicular to the bc plane and the last at 11° from c, 83° apart.", "Up to 11 eV, the mean ε₂, smoothed, has peaks of 2.2 at 5.3 eV, 8.1 at 7.2 eV, 3.1 at 9.1 eV and 3.8 at 9.8 eV.", "The remaining notes are on the crystal's structure and ground state.", "Its volume ends 5% smaller than in the measured structure from which it began. The calculation leaves out thermal and zero-point expansion."]}, "run_times": {"this_property": ["HSE06 single point with band energies (38 atoms, 24 k-points, bands at 4 k-points): 26 s on 32 vCPUs (AMD EPYC).", "r²SCAN+rVV10 single point with independent-particle optics, 2 runs (38 atoms, 36 k-points): 35 s (1 k-point for the optics, 56 empty bands) and 6.6 min (102 empty bands) on 16 vCPUs (AMD EPYC).", "Together these used 2.1 vCPU-hours."]}}